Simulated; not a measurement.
{"formula": "Na3Sc3ZrSe8", "space_group": "R-3m", "property": "band gap", "method": {"name": "HSE06, without phonons or spin–orbit coupling, but for the values that name the coupling", "program": "dft", "known_error": "In our tests on 150 semiconductors to which it gave 1 to 4 eV, HSE06 missed the measured gap by 0.3 eV on average, and was up to about 1 eV too narrow in ionic ones."}, "notes": ["The change that spin–orbit coupling makes to the gap is from HSE06 made self-consistent with it.", "In our tests on 16 gaps under 4 eV, HSE06 with the coupling was 0.2 eV narrower than measured on average, and it can be 1 eV narrower in an ionic crystal."], "structure": {"cell": {"a": 7.792, "c": 20.87}, "sites": [["Na", "9d", 0.5, 0, 0.5], ["Sc", "9e", 0.5, 0, 0], ["Zr", "3a", 0, 0, 0], ["Se", "6c", 0, 0, 0.2603], ["Se", "18h", 0.1669, 0.8331, 0.5938]], "relaxed_in": "r²SCAN", "starting_structure": "a calculated one from the Alexandria database"}, "values": {"band_gap_eV": 1.84, "gap_type": "direct", "valence_top_at": "Γ", "conduction_bottom_at": "Γ", "least_direct_gap_eV": 1.84, "band_gap_with_spin_orbit_eV": 1.67, "least_direct_gap_with_spin_orbit_eV": 1.67}, "ground_state": {"method": "r²SCAN", "program": "dft", "energy_above_hull_meV_per_atom": 0, "band_gap_eV": 1.35, "magnetic_order": "none"}, "run_times": {"this_property": ["HSE06 single point with band energies, 2 runs (15 atoms): 28 s (50 k-points, bands at 2 k-points) and 35 s (25 k-points, bands at 3 k-points) on 16 vCPUs.", "r²SCAN+SOC single point with band energies (15 atoms, 16 k-points, with a search for the band edges over many further k-points): 7 s on 16 vCPUs (AMD EPYC).", "HSE06+SOC single point (15 atoms, 25 k-points): 63 s on 32 vCPUs (Intel Xeon).", "Together these used 52 vCPU-minutes."]}}